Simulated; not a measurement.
{"formula": "HfZr5Ru4", "space_group": "P4/mmm", "property": "orbital make-up of the electronic states", "method": {"name": "r²SCAN, with Löwdin's projections of the states", "program": "our DFT code", "known_error": "In our tests on 61 crystals, our DFT code and VASP agreed within 0.05 eV on a centre and 1 point on a share nine times in ten, but another choice of orbitals often changes a share by 10 to 60% of itself, and typically moves a centre by 0.1 eV, or by 0.3 for an early metal's d and 0.7 for a metal's p."}, "notes": ["Our DFT code projects the states on free atoms' orbitals, made orthogonal by Löwdin's method, and our own script averages over energy, so counts and shares are approximate.", "A shell's centre is the mean energy of the middle 80% of its filled states, over all its element's atoms, and its marks are the means around their 10% and 90% points. Its count includes its share of the bonds, so a formally empty shell has one too.", "Energies are from the Fermi level, and states are counted down to −12 eV, or −17 for Hf 5d and Zr 4d. A shell may have gaps between its marks, so its centre is a mean and needn't be a level. Weight in a distant band can pull a mark far out, and the centre too.", "Densities of states are of both spins, and are converged to about 5%, except beside narrow peaks and in dips. Those at the Fermi level are averaged over about 0.1 eV, so beside a steep edge they take in its tail.", "The rest of the states lies in shells that aren't named, such as most elements' outer s, or in no orbital, as between the atoms. Most metals' empty p shells aren't projected on, so their neighbours' counts and shares take in part of that weight.", "These states are calculated without spin–orbit coupling, which would split Hf 5d."], "values": {"filled_shells": {"Hf 5d": {"electrons_per_atom": 3.1, "centre_eV": -1.23, "lower_mark_eV": -3.1, "upper_mark_eV": -0.3}, "Zr 4d": {"electrons_per_atom": 2.9, "centre_eV": -2.52, "lower_mark_eV": -4.2, "upper_mark_eV": -0.6}, "Ru 4d": {"electrons_per_atom": 7.4, "centre_eV": -2.68, "lower_mark_eV": -4.1, "upper_mark_eV": -1.4}}, "states_at_the_fermi_level_per_eV_per_atom": 0.44, "mean_states_per_eV_per_atom_in_ranges_from_the_fermi_level": {"−1.5 to 0 eV": 0.72, "−0.3 to 0 eV": 0.55, "0 to 0.3 eV": 0.51, "0 to 1.5 eV": 0.87}, "shares_at_the_fermi_level_percent": {"Zr 4d": 45, "Ru 4d": 19, "Hf 5d": 17, "the rest": 19}, "states_at_the_fermi_level_per_eV_per_atom_of_its_element": {"Hf 5d": 0.75, "Zr 4d": 0.39, "Ru 4d": 0.21}}, "structure": {"cell": {"a": 3.263, "c": 17.227}, "sites": [["Hf", "1a", 0, 0, 0], ["Zr", "1d", 0.5, 0.5, 0.5], ["Zr", "2h", 0.5, 0.5, 0.1216], ["Zr", "2h", 0.5, 0.5, 0.3103], ["Ru", "2g", 0, 0, 0.2169], ["Ru", "2g", 0, 0, 0.4055]], "relaxed_in": "r²SCAN", "starting_structure": "a calculated one from the Alexandria database"}, "ground_state": {"method": "r²SCAN", "program": "our DFT code", "energy_above_hull_meV_per_atom": 46, "magnetic_order": "none"}, "notes_on_the_results": {"notes": ["Within 1.5 eV of the Fermi level the density of states, per eV and atom and averaged over about 0.1 eV, is highest (1.41) at +1.30 eV. Within 1.5 eV of the Fermi level it is lowest (0.43) at +0.05 eV."]}, "run_times": {"this_property": ["Our DFT code, r²SCAN single point with density of states (10 atoms, 363 k-points, 1,600-point k-mesh for the density of states): 23 s on 16 vCPUs (AMD EPYC)."]}}